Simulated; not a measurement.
{"formula": "BaAg2SiSeS3", "space_group": "P1", "property": "infrared spectrum", "method": {"name": "r²SCAN, from the harmonic vibrations at Γ and the Born charges", "program": "dft", "known_error": "In our tests of r²SCAN on 200 measured infrared and Raman lines of 41 crystals, half of the frequencies were within 1.6% and nine in ten within 7%, soft ones worst, but no intensity was compared with a measurement."}, "notes": ["By symmetry, the optical modes are 21A, seen in both Raman and infrared spectra.", "Only a few kinds of bond are examined in naming a mode's motion, so it may also stretch others.", "The lines are at their harmonic, transverse frequencies. Stability away from Γ wasn't calculated. Intensities are areas, averaged over directions and for a mole of the formula as it's written. A relative one has the largest as 100. Only the main shares of the kinetic energy are given.", "The remaining notes are on the crystal's structure and ground state.", "r²SCAN puts Cu's and Ag's filled d levels too high, so such a compound's gap is typically 0.6 to 1.1 eV too narrow, and can close."], "caution": "Some of these results are doubtful; see the notes after them.", "structure": {"cell": {"a": 6.281, "b": 6.321, "c": 6.324, "alpha": 112.42, "beta": 115.09, "gamma": 100.22}, "sites": [["Ag", "1a", 0, 0, 0], ["Ag", "1a", 0.4065, 0.3794, 0.0031], ["Ba", "1a", 0.1975, 0.6912, 0.4895], ["Si", "1a", 0.7175, 0.2086, 0.5144], ["Se", "1a", 0.3735, 0.8588, 0.1276], ["S", "1a", 0.0491, 0.1761, 0.514], ["S", "1a", 0.6756, 0.5319, 0.5027], ["S", "1a", 0.7337, 0.2253, 0.8648]], "relaxed_in": "r²SCAN", "starting_structure": "a calculated one from the Open Quantum Materials Database"}, "values": {"infrared_active_lines": 21, "strongest_line_cm-1": 497, "its_intensity_km_per_mol": 587, "total_intensity_km_per_mol": 2375, "highest_polar_longitudinal_frequency_cm-1": 534, "lines": [{"frequency_cm-1": 40, "symmetry": "A", "relative_intensity": 0, "raman_active": true, "kinetic_energy": "Ag 99%"}, {"frequency_cm-1": 43, "symmetry": "A", "relative_intensity": 1, "raman_active": true, "kinetic_energy": "Ag 65%, Ba 21%"}, {"frequency_cm-1": 51, "symmetry": "A", "relative_intensity": 2, "raman_active": true, "kinetic_energy": "Ag 45%, Ba 33%"}, {"frequency_cm-1": 52, "symmetry": "A", "relative_intensity": 0, "raman_active": true, "kinetic_energy": "Ag 53%, Ba 32%"}, {"frequency_cm-1": 58, "symmetry": "A", "relative_intensity": 1, "raman_active": true, "kinetic_energy": "Ag 58%, Ba 23%"}, {"frequency_cm-1": 75, "symmetry": "A", "relative_intensity": 16, "raman_active": true, "kinetic_energy": "Ag 55%, Ba 17%"}, {"frequency_cm-1": 105, "symmetry": "A", "relative_intensity": 16, "raman_active": true, "kinetic_energy": "Ba 28%, Ag 25%, Se 24%"}, {"frequency_cm-1": 118, "symmetry": "A", "relative_intensity": 25, "raman_active": true, "kinetic_energy": "Ba 43%, Se 22%, S 19%"}, {"frequency_cm-1": 125, "symmetry": "A", "relative_intensity": 14, "raman_active": true, "kinetic_energy": "S 42%, Se 28%, Ba 17%"}, {"frequency_cm-1": 149, "symmetry": "A", "relative_intensity": 8, "raman_active": true, "kinetic_energy": "S 66%"}, {"frequency_cm-1": 166, "symmetry": "A", "relative_intensity": 3, "raman_active": true, "kinetic_energy": "S 50%, Se 36%"}, {"frequency_cm-1": 178, "symmetry": "A", "relative_intensity": 1, "raman_active": true, "kinetic_energy": "S 50%, Se 32%, Ag 17%"}, {"frequency_cm-1": 189, "symmetry": "A", "relative_intensity": 1, "raman_active": true, "kinetic_energy": "S 59%, Si 16%"}, {"frequency_cm-1": 218, "symmetry": "A", "relative_intensity": 0, "raman_active": true, "kinetic_energy": "S 91%"}, {"frequency_cm-1": 235, "symmetry": "A", "relative_intensity": 13, "raman_active": true, "kinetic_energy": "S 73%, Se 16%"}, {"frequency_cm-1": 262, "symmetry": "A", "relative_intensity": 16, "raman_active": true, "kinetic_energy": "S 82%"}, {"frequency_cm-1": 280, "symmetry": "A", "relative_intensity": 9, "raman_active": true, "kinetic_energy": "S 80%"}, {"frequency_cm-1": 338, "symmetry": "A", "relative_intensity": 12, "raman_active": true, "kinetic_energy": "S 57%, Si 27%, Se 15%"}, {"frequency_cm-1": 445, "symmetry": "A", "relative_intensity": 70, "raman_active": true, "kinetic_energy": "Si 56%, S 41%", "motion": "stretches Si–S"}, {"frequency_cm-1": 497, "symmetry": "A", "relative_intensity": 100, "raman_active": true, "kinetic_energy": "Si 62%, S 38%", "motion": "stretches Si–S"}, {"frequency_cm-1": 510, "symmetry": "A", "relative_intensity": 93, "raman_active": true, "kinetic_energy": "Si 62%, S 38%", "motion": "stretches Si–S"}]}, "ground_state": {"method": "r²SCAN", "program": "dft", "energy_above_hull_meV_per_atom": 6, "magnetic_order": "none"}, "notes_on_the_results": {"notes": ["The second strongest line, at 510 cm⁻¹, is 93% as strong as the strongest, so a small error could make them change places.", "The Born charges, as means over directions and each element's atoms, are 1.06 for Ag, 2.80 for Ba, 2.84 for Si, −1.80 for Se and −1.98 for S. A line's dipole needn't follow from the mean Born charges, since their principal values run from 0.59 to 1.43 for Ag, from −2.41 to −1.30 for Se and from −2.80 to −1.36 for S."]}, "run_times": {"this_property": ["r²SCAN DFPT Γ-point phonons, permittivity and Born charges with their ground state (8 atoms, 96 k-points, further k-points of its own for the field's response): 66 s on 16 vCPUs (Intel Xeon)."]}}